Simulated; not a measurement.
{"material": "amorphous SiO₂/largely crystalline HfO₂ with an oxide layer of 75% Sn and 25% Tm", "family": "dipole layers between amorphous silica and largely crystalline hafnia", "design": {"dopant": "Sn", "codopant": "Tm", "share": 25}, "added_cations_1e14_per_cm2": {"Sn": 5.44, "Tm": 1.81}, "method": "Learned potentials made this structure. NEP89 quenched the two films, and PET-MAD relaxed them, and then, with every mass set to 25 u, melted the middle of the stack at 5000 K, held it at 3200 K for 4.5 ps, cooled it to 1400 K in 9 ps and then to 100 K, and relaxed it. r²SCAN in our DFT code at 500 eV (PAW, Γ point, dipole correction) then relaxed it for up to 12 steps, towards 0.12 eV/Å. Atoms tagged 0 stayed where the potentials put them, and those tagged 2 moved as one body. The undoped stacks' and crystalline oxides' values were calculated beforehand in our DFT code, with the same PAW files. A threshold shift is the vacuum step of a blank, which is the same stack with a layer of HfO₂, less this stack's. The learned potential is poor for open 4f shells, so it melted Lu in place of Tm, and only the DFT relaxation tells the two apart. There Tm is trivalent, with its 4f electrons held in the core, so their levels are left out of the gap.", "check_against_measurements": "This method missed its check: for six elements, differences between mean shifts were 0.32 V off, where 0.25 was allowed and predicting no change gives 0.44. That supports a large change's direction, and not its size. The other quantities are unchecked. No measured shift was compared for Sn. No measured shift was compared for Tm.", "limits": "There is no silicon channel, gate metal or fixed charge, and the layer was put at the interface by hand. The potentials have no explicit long-range electrostatics. PET-MAD's energies favour large dipoles more than r²SCAN's do, so it probably exaggerates differences between layers. The slab's free faces can set its gap. The melt's height is fixed by an assumed volume for each oxide, which the added thickness mostly repeats.", "note": "This is one small glass. Its step scatters from glass to glass by 0.6 to 1.2 V, depending on the layer, so only the mean of many is a prediction. A state's shares are as our DFT code divides it among the atoms, and another division would give other shares.", "caution": "Some of these results are doubtful; see the notes after them.", "zero_of_the_shifts": "The blank only adds HfO₂ to HfO₂, which should shift nothing, yet its vacuum step lies 0.26 ± 0.05 V from that of the stack with no layer, for an unknown cause. So the zero of these shifts is unsure by about that much, and those from the blank were mostly more negative than the measured ones. This layer's mean shift is negative from the blank and positive from the stack with no layer, so the calculation doesn't show which way it moves a threshold.", "threshold_shift_of_all_cells_V": {"mean": -0.07, "standard_error": 0.075, "cells": 117, "mean_from_the_stack_with_no_layer": 0.19}, "r2SCAN": {"vacuum_step_hafnia_less_silica_eV": -1.085, "slab_gap_eV": 2.631, "highest_filled_state_shares": {"Si": 0.01, "O": 0.95, "Hf": 0.02, "Tm": 0.02, "Sn": 0.0}, "lowest_empty_state_shares": {"Si": 0.02, "O": 0.59, "Hf": 0.03, "Tm": 0.01, "Sn": 0.34}, "threshold_shift_V": 0.234, "largest_force_left_eV_per_angstrom": 0.093, "dopants": {"Sn": {"effective_coordination_number": 4.58, "oxygen_bond_angstrom": 1.998, "share_of_its_oxygens_on_Si": 0.32, "share_of_its_oxygens_on_Hf": 0.45}, "Tm": {"effective_coordination_number": 5.23, "oxygen_bond_angstrom": 2.194, "share_of_its_oxygens_on_Si": 0.42, "share_of_its_oxygens_on_Hf": 0.5}}, "Si_O_Si_bridges": 41, "oxygens_on_one_Si": 13, "O_O_bonds": 0}, "structure_from_the_learned_potentials": {"cell_angstrom": [10.5, 10.5, 29.0], "elements": "Si O Si O O O O O O Si O O O O Si Si O Si O Si O O O O Si O Si Si O O Si O O Si Si Si O O O Si O Si O O O Si Si Si Si O O O O O O O O O O O Si Si O O Si O O Si O O O O O O O Hf Hf O O Hf O O O Hf O O Hf O Hf O O Hf O Hf O O Hf Hf O O Hf O O Hf O O O O Hf Hf Hf O O O O O Hf O Hf O O O O O O O O Hf Hf O O O Hf Hf Hf O O O O O O Hf Hf O O O Tm Sn O O Sn O Tm Sn O O O O O Sn O O O Sn O O Sn", "tags": "00010100001101010001111001111001111101100101001000011001000111011110001111212111112121212121211111221211212122221112212222211211122122121222122211111111111111111111111", "positions_angstrom": [[9.522, 5.212, 6.423], [1.116, 10.161, 7.634], [8.882, 2.516, 6.416], [0.078, 0.515, 12.312], [2.77, 6.05, 5.591], [8.43, 3.328, 12.96], [8.828, 3.955, 5.639], [6.67, 3.954, 8.989], [2.35, 8.626, 5.709], [1.227, 9.735, 6.044], [8.713, 7.108, 10.33], [7.136, 6.129, 12.46], [7.623, 1.512, 6.149], [4.323, 8.513, 9.812], [9.323, 7.994, 6.363], [3.388, 4.466, 9.181], [2.025, 3.406, 5.328], [4.542, 7.228, 8.874], [2.175, 1.933, 7.379], [10.343, 1.458, 11.048], [0.158, 3.06, 11.602], [8.852, 1.295, 10.464], [0.798, 1.454, 9.749], [5.944, 7.46, 8.055], [6.15, 8.318, 6.675], [1.467, 4.716, 12.877], [8.506, 6.852, 11.952], [9.924, 7.865, 9.512], [3.038, 0.34, 9.205], [8.635, 5.38, 7.791], [1.447, 2.0, 5.922], [4.569, 0.068, 11.3], [6.15, 2.245, 10.934], [7.404, 3.279, 14.303], [9.25, 4.122, 11.843], [1.847, 3.71, 11.699], [1.71, 0.561, 5.201], [4.241, 3.139, 9.42], [2.915, 6.88, 12.093], [3.375, 7.465, 6.159], [9.518, 6.581, 5.581], [5.974, 9.816, 11.765], [7.717, 8.217, 6.255], [4.295, 5.789, 9.542], [3.365, 7.484, 7.784], [2.111, 4.739, 6.304], [3.512, 9.804, 10.32], [8.258, 4.146, 8.766], [6.875, 0.624, 7.316], [3.033, 4.495, 7.6], [9.944, 7.774, 7.869], [6.727, 1.248, 18.125], [10.445, 9.591, 15.186], [5.924, 9.937, 6.768], [8.842, 2.826, 8.014], [7.079, 9.911, 10.59], [4.935, 7.755, 5.704], [0.576, 4.932, 6.803], [10.242, 9.147, 5.675], [9.657, 9.429, 9.923], [8.362, 10.402, 9.766], [5.791, 2.672, 9.458], [5.98, 1.523, 8.308], [0.844, 7.392, 10.181], [1.723, 7.814, 11.523], [8.844, 4.201, 10.28], [8.565, 8.28, 12.759], [1.67, 0.915, 8.531], [10.326, 1.927, 6.044], [8.086, 10.448, 8.161], [2.119, 4.365, 10.222], [0.771, 7.915, 12.83], [5.445, 4.323, 16.503], [7.011, 5.872, 18.206], [1.482, 4.73, 23.794], [8.453, 10.472, 17.994], [8.488, 6.175, 22.264], [6.243, 0.143, 13.134], [8.01, 4.225, 15.478], [10.434, 7.454, 19.668], [2.298, 7.434, 15.32], [1.432, 1.173, 20.138], [6.731, 2.339, 21.788], [10.154, 2.579, 19.461], [1.476, 2.286, 23.732], [10.281, 1.049, 18.108], [3.231, 3.582, 23.371], [1.545, 6.375, 20.225], [6.732, 3.589, 23.375], [2.448, 8.665, 17.665], [4.986, 9.98, 23.791], [3.23, 2.397, 19.563], [10.229, 7.582, 21.773], [1.395, 10.278, 18.638], [8.507, 1.155, 20.079], [1.515, 8.867, 19.995], [6.208, 0.207, 15.193], [5.197, 10.344, 18.667], [6.736, 10.309, 21.978], [8.488, 9.987, 23.789], [6.837, 2.511, 19.708], [3.236, 5.053, 21.979], [7.363, 1.784, 14.933], [6.634, 7.436, 19.58], [10.232, 10.308, 21.967], [5.039, 1.214, 20.177], [3.23, 2.332, 21.783], [3.153, 3.206, 17.582], [4.986, 0.923, 22.269], [10.235, 8.836, 23.357], [1.483, 0.92, 22.256], [10.224, 2.336, 21.777], [1.493, 3.592, 19.504], [10.273, 3.776, 17.5], [8.533, 6.816, 20.102], [8.484, 2.294, 23.74], [4.986, 6.171, 22.268], [7.744, 10.009, 16.258], [3.237, 8.834, 23.361], [6.746, 7.587, 21.782], [3.239, 7.58, 21.778], [3.237, 10.305, 21.97], [4.98, 4.732, 23.799], [4.459, 1.59, 14.866], [7.122, 9.249, 18.912], [1.485, 7.539, 23.727], [3.068, 5.872, 18.176], [3.196, 7.525, 19.554], [8.688, 5.132, 17.07], [8.495, 7.543, 23.739], [6.734, 5.059, 21.985], [5.344, 8.408, 14.799], [8.483, 0.927, 22.262], [1.484, 6.166, 22.26], [5.026, 5.207, 18.165], [4.978, 2.289, 23.745], [9.2, 6.626, 15.986], [4.99, 7.54, 23.737], [8.485, 4.737, 23.796], [10.234, 5.053, 21.975], [4.96, 6.302, 20.134], [6.74, 8.837, 23.367], [10.231, 3.583, 23.367], [1.486, 9.98, 23.782], [4.952, 7.367, 17.803], [3.24, 0.676, 18.46], [4.907, 2.081, 12.586], [10.094, 9.402, 13.333], [2.907, 2.62, 12.118], [4.431, 5.727, 14.179], [2.496, 5.998, 13.922], [5.912, 3.571, 13.738], [0.286, 7.879, 16.364], [3.959, 8.223, 16.298], [2.37, 4.579, 15.528], [9.58, 5.642, 12.276], [2.245, 9.316, 11.183], [10.056, 8.978, 18.225], [8.406, 3.643, 19.255], [4.013, 3.341, 15.657], [0.253, 6.286, 18.001], [5.084, 3.609, 19.445], [4.725, 8.871, 19.872], [5.66, 6.999, 13.399], [5.636, 8.288, 11.98], [4.872, 10.022, 16.689], [1.581, 4.628, 17.689]]}, "structure_after_r2SCAN": {"cell_angstrom": [10.5, 10.5, 29.0], "elements": "Si O Si O O O O O O Si O O O O Si Si O Si O Si O O O O Si O Si Si O O Si O O Si Si Si O O O Si O Si O O O Si Si Si Si O O O O O O O O O O O Si Si O O Si O O Si O O O O O O O Hf Hf O O Hf O O O Hf O O Hf O Hf O O Hf O Hf O O Hf Hf O O Hf O O Hf O O O O Hf Hf Hf O O O O O Hf O Hf O O O O O O O O Hf Hf O O O Hf Hf Hf O O O O O O Hf Hf O O O Tm Sn O O Sn O Tm Sn O O O O O Sn O O O Sn O O Sn", "tags": "00010100001101010001111001111001111101100101001000011001000111011110001111212111112121212121211111221211212122221112212222211211122122121222122211111111111111111111111", "positions_angstrom": [[9.522, 5.212, 6.423], [1.116, 10.161, 7.634], [8.882, 2.516, 6.416], [0.078, 0.533, 12.31], [2.77, 6.05, 5.591], [8.503, 3.342, 12.868], [8.828, 3.955, 5.639], [6.67, 3.954, 8.989], [2.35, 8.626, 5.709], [1.227, 9.735, 6.044], [8.818, 7.13, 10.31], [7.315, 6.062, 12.341], [7.623, 1.512, 6.149], [4.308, 8.52, 9.793], [9.323, 7.994, 6.363], [3.41, 4.464, 9.168], [2.025, 3.406, 5.328], [4.542, 7.228, 8.874], [2.175, 1.933, 7.379], [10.352, 1.464, 11.04], [0.206, 3.063, 11.563], [8.862, 1.306, 10.454], [0.802, 1.457, 9.742], [5.944, 7.46, 8.055], [6.15, 8.318, 6.675], [1.572, 4.666, 12.845], [8.672, 6.853, 11.917], [9.991, 7.91, 9.488], [3.051, 0.357, 9.199], [8.635, 5.38, 7.791], [1.447, 2.0, 5.922], [4.63, 0.04, 11.277], [6.213, 2.22, 10.898], [7.527, 3.291, 14.224], [9.339, 4.151, 11.788], [1.889, 3.668, 11.65], [1.71, 0.561, 5.201], [4.262, 3.138, 9.419], [2.938, 6.883, 11.962], [3.375, 7.465, 6.159], [9.518, 6.581, 5.581], [6.039, 9.758, 11.686], [7.717, 8.217, 6.255], [4.316, 5.784, 9.534], [3.365, 7.484, 7.784], [2.111, 4.739, 6.304], [3.528, 9.82, 10.31], [8.258, 4.146, 8.766], [6.875, 0.624, 7.316], [3.033, 4.495, 7.6], [9.944, 7.774, 7.869], [7.088, 1.217, 17.832], [10.725, 9.652, 15.136], [5.924, 9.937, 6.768], [8.842, 2.826, 8.014], [7.12, 9.863, 10.51], [4.935, 7.755, 5.704], [0.576, 4.932, 6.803], [10.242, 9.147, 5.675], [9.72, 9.469, 9.901], [8.406, 10.412, 9.746], [5.808, 2.668, 9.446], [5.98, 1.523, 8.308], [0.926, 7.455, 10.112], [1.754, 7.853, 11.48], [8.894, 4.232, 10.247], [8.63, 8.274, 12.748], [1.67, 0.915, 8.531], [10.326, 1.927, 6.044], [8.086, 10.448, 8.161], [2.133, 4.351, 10.187], [0.793, 7.936, 12.78], [5.667, 4.334, 16.271], [7.38, 5.926, 17.92], [1.857, 4.75, 23.525], [8.821, 10.454, 17.66], [8.862, 6.195, 21.995], [6.397, 0.092, 13.021], [8.19, 4.258, 15.346], [10.796, 7.466, 19.424], [2.621, 7.471, 15.087], [1.769, 1.19, 19.866], [7.105, 2.36, 21.519], [10.497, 2.583, 19.189], [1.85, 2.307, 23.462], [10.627, 1.05, 17.831], [3.606, 3.602, 23.101], [1.916, 6.391, 19.951], [7.107, 3.609, 23.105], [2.749, 8.621, 17.429], [5.36, 10.001, 23.521], [3.578, 2.379, 19.296], [10.604, 7.602, 21.504], [1.738, 10.285, 18.396], [8.866, 1.172, 19.802], [1.875, 8.886, 19.753], [6.46, 0.188, 15.046], [5.578, 10.325, 18.451], [7.11, 10.329, 21.708], [8.863, 10.007, 23.519], [7.198, 2.496, 19.428], [3.61, 5.073, 21.709], [7.553, 1.801, 14.851], [7.014, 7.466, 19.341], [10.607, 10.328, 21.698], [5.422, 1.218, 19.913], [3.605, 2.352, 21.514], [3.37, 3.081, 17.318], [5.36, 0.944, 21.999], [10.61, 8.856, 23.087], [1.858, 0.941, 21.987], [10.599, 2.356, 21.508], [1.831, 3.603, 19.275], [10.605, 3.769, 17.258], [8.904, 6.819, 19.841], [8.858, 2.314, 23.471], [5.36, 6.192, 21.998], [8.062, 9.932, 15.948], [3.612, 8.855, 23.092], [7.12, 7.608, 21.513], [3.614, 7.601, 21.509], [3.612, 10.325, 21.701], [5.354, 4.753, 23.529], [4.615, 1.516, 14.735], [7.51, 9.25, 18.627], [1.86, 7.559, 23.457], [3.436, 5.832, 17.939], [3.567, 7.523, 19.317], [9.059, 5.161, 16.842], [8.87, 7.564, 23.47], [7.109, 5.08, 21.716], [5.671, 8.324, 14.688], [8.858, 0.948, 21.993], [1.859, 6.187, 21.991], [5.42, 5.246, 17.936], [5.353, 2.31, 23.475], [9.597, 6.598, 15.686], [5.365, 7.56, 23.468], [8.859, 4.758, 23.526], [10.609, 5.074, 21.705], [5.341, 6.303, 19.877], [7.115, 8.857, 23.097], [10.606, 3.604, 23.097], [1.861, 10.001, 23.512], [5.276, 7.388, 17.592], [3.608, 0.619, 18.264], [4.947, 2.012, 12.517], [10.139, 9.423, 13.348], [2.941, 2.559, 12.038], [4.604, 5.669, 13.909], [2.678, 5.97, 13.758], [6.007, 3.518, 13.682], [0.669, 7.851, 16.158], [4.254, 8.202, 16.11], [2.624, 4.586, 15.368], [9.753, 5.65, 12.221], [2.276, 9.372, 11.211], [10.396, 8.967, 17.989], [8.737, 3.66, 18.989], [4.26, 3.313, 15.458], [0.577, 6.264, 17.766], [5.432, 3.589, 19.13], [5.133, 8.856, 19.655], [5.883, 6.948, 13.283], [5.686, 8.227, 11.871], [5.157, 9.989, 16.498], [1.915, 4.618, 17.466]]}, "notes_on_the_results": {"known_limit": "Where our DFT code holds a lanthanide's 4f shell in the core, it uses pslibrary's PAW files with an added f projector. That projector was set by agreement with VASP, so a repeat in VASP isn't wholly independent. "}, "run_times": ["melt and quench of 2 cells with the learned potential PET-MAD, 64 runs (167 atoms): 2,134 to 5,450 s each on 4 vCPUs (AMD EPYC, Intel Xeon).", "r²SCAN relaxation in our DFT code, 127 runs (167 atoms): 148 to 1,973 s each on 16 vCPUs (AMD EPYC, Intel Xeon).", "HSE06 single point in our DFT code, 4 runs (167 atoms): 492 to 807 s each on 16 vCPUs (AMD EPYC)."]}